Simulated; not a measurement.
{"formula": "NaPbPdF6", "space_group": "P4_2nm", "property": "electric field gradients and quadrupole couplings", "method": {"name": "r²SCAN", "program": "dft", "known_error": "In our tests on 74 crystals, none a known magnet or with a U, 83 quadrupole couplings lay typically 10% from the measured ones, but small ones can be far off, and in four salts with nearly degenerate d orbitals Fe's Mössbauer splittings were mostly 1.6 to 3 times too large."}, "notes": ["The gradients are for atoms at rest. Vzz is the tensor's principal value of largest size. A coupling is the size of eQVzz/h, for the isotope's tabulated quadrupole moment Q (Stone, IAEA, INDC(NDS)-0833, 2021). A site's number counts its element's sites in the structure's order.", "Spin–orbit coupling is left out, which can move the gradients at and beside Pb. In our tests it moved some heavy elements' by next to nothing, and Bi's in Bi₂Se₃ by over half.", "We haven't compared a gradient at Pb with measurement, so the known error doesn't cover it.", "The gradients are those of the magnetic state, whose order, uneven filling of the orbitals or slight distortion can give a site a gradient or an asymmetry that the structure's symmetry forbids. Where it makes a site's atoms differ, the largest is given. An NQR line leaves out the hyperfine field of that order, which would split it.", "The remaining notes are on the crystal's structure and ground state.", "r²SCAN can choose the wrong magnetic order, or give one to a crystal that really has none."], "caution": "Some of these results are doubtful; see the notes after them.", "values": {"sites": {"Na": {"Vzz_1e21_V_per_m2": -0.62, "asymmetry": 0.89, "Vzz_axis": "at right angles to c (towards a neighbouring F)", "isotope": "23Na", "quadrupole_coupling_size_MHz": 1.57, "highest_NQR_line_MHz": 0.882}, "Pb": {"Vzz_1e21_V_per_m2": 12.7, "asymmetry": 0.3}, "Pd": {"Vzz_1e21_V_per_m2": null}, "F1": {"Vzz_1e21_V_per_m2": 11.9, "asymmetry": 0.21}, "F2": {"Vzz_1e21_V_per_m2": 10.4, "asymmetry": 0.6}, "F3": {"Vzz_1e21_V_per_m2": 19.2, "asymmetry": 0.18}}}, "structure": {"cell": {"a": 5.183, "c": 10.631}, "sites": [["Na", "2a", 0, 0, 0], ["Pb", "2a", 0, 0, 0.3367], ["Pd", "2a", 0, 0, 0.6666], ["F", "4c", 0.1771, 0.1771, 0.8204], ["F", "4c", 0.1897, 0.1897, 0.5188], ["F", "4c", 0.2357, 0.2357, 0.1633]], "relaxed_in": "r²SCAN", "starting_structure": "a calculated one from the Alexandria database"}, "ground_state": {"method": "r²SCAN", "program": "dft", "energy_above_hull_meV_per_atom": 61, "magnetic_order": "ferromagnetic", "kind_of_order_is_decided_in_this_method": false}, "notes_on_the_results": {"notes": ["In 10²¹ V/m², Vzz comes out as +16.0 (asymmetry 0.39) at Pd. That isn't given as a value, since it's what is left of large parts that cancel, on which our codes have disagreed.", "Where the asymmetry is near 1, Vzz's sign and axis say little.", "The remaining notes are on the crystal's structure and ground state.", "The magnetic order is undecided, since the lowest states are too close to rank with confidence.", "Without a U, the gap in r²SCAN of a compound with moments on an open d shell can be several times too narrow."]}, "run_times": {"this_property": ["r²SCAN single point with electric field gradients (18 atoms, 128 k-points, spin-polarised): 1.8 min on 4 vCPUs (Intel Xeon)."]}}